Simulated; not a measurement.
{"material": "ScNi₅ on α-Ga₂O₃(0001)", "family": "contacts to zinc oxide and gallium oxide", "design": {"semiconductor": "alpha-Ga2O3", "face": "(0001)", "contact": "ScNi5"}, "name": "ScNi₅ on α-Ga₂O₃(0001)", "semiconductor": "alpha-Ga2O3", "semiconductor_face": "(0001)", "contact": "ScNi5", "contact_structure": "relaxed from COD 1523295", "contact_space_group": "P6/mmm", "spin": "parallel moments", "terminating_element": null, "segregated_element": null, "method": "Periodic cells of alternating semiconductor and contact, each with two interfaces and its own orientation of the contact, which takes the strain. The learned potential PET-MAD chose each cell's endings and arrangement. Our DFT code then relaxed all but the semiconductor's middle in r²SCAN (PAW, 480 eV). A barrier joins r²SCAN's Fermi level to the bulk's HSE06 band edges through the electrostatic potential in that middle, with spin–orbit coupling in the valence edge. It and the interface energy are means of the cell's two interfaces. The interface energy is against the bulk semiconductor and the strained contact, whose strain energy is the learned potential's, at the chemical potentials given, which are in the middle of any range that is left free, and against the pure element for any added atoms. That with no reservoir has each cell at the potentials that favour it least, of those that the two crystals allow. A relaxation has settled once its forces are under 0.12 eV/Å and the next step promises under 0.03 eV, or once they are under 0.35 eV/Å and two steps have gained under 0.03 eV.", "check_against_measurements": {"summary": "This method failed its comparison with measurements on such contacts. Against published electron barriers of 28 contacts on ZnO and β-Ga₂O₃, it was 0.57 eV off (root mean square), and 0.28 eV too low on average. The difference between two contacts was 0.75 eV off, which is worse than the 0.25 eV of predicting none, as it makes barriers vary with the metal far more than measured ones do. Compounds and interface energies are unchecked. That comparison came before the search was made to favour stoichiometric faces, and a rerun of most of its cases was still worse than predicting none. The calculated gaps of ZnO and β-Ga₂O₃ are only 2.50 and 4.19 eV, against a measured 3.35 (as quoted in Allen's thesis, University of Canterbury, 2008) and 4.88 (as quoted by Mock et al., Physical Review B 96, 245205, 2017), so hole barriers are probably too low. So these values are this method's, and aren't known to be a real contact's.", "properties": {}}, "notes": ["every interface is clean and at 0 K; the search lets the outer 3 to 4 Å of each crystal mix, which for a reactive metal can take up most or all of the contact, as that may be only 11 Å thick", "the search is short and can miss the lowest arrangement, and the barriers have no image lowering or band bending", "the k-mesh is shifted to leave out the zone's centre, so states at a band's very edge aren't sampled; a negative barrier means that the Fermi level lies in the band, and its size is rough", "VASP supplied the band edges' small steps from the k-mesh to the true extrema, and the spin–orbit shift", "in choosing the cells, any more or less O than a stoichiometric face has was priced at whichever end of the semiconductor's range of chemical potentials favours it least", "the learned potential has no spin; in r²SCAN the moments were set parallel and no other order was tried, though the real crystal may be antiferromagnetic or nonmagnetic"], "caution": "Some of these results are doubtful; see the notes after them.", "electron_barrier_eV": -0.3, "hole_barrier_eV": 4.93, "hse06_band_gap_eV": 4.62, "interface_energy_J_per_m2": -1.65, "interface_energy_with_no_reservoir_J_per_m2": -0.33, "values_are": "means over the cells", "cells_without_a_result": 0, "barrier_standard_error_eV": 0.99, "barrier_standard_error_is": "from the difference between a cell's two interfaces", "chemical_potentials_against_the_elements_eV": {"Ga": -2.59, "O": -1.72, "Sc": -0.8, "Ni": -0.16}, "cells": [{"contact_face": "(0001)", "contact_strains_percent": [6.0, 6.0], "area_angstrom2": 43.0, "formula": "Ga43Ni32O66Sc12", "electron_barrier_eV": -0.3, "hole_barrier_eV": 4.93, "interface_energy_J_per_m2": -1.65, "rough_electron_barriers_at_the_semiconductors_upper_and_lower_faces_from_the_field_in_its_middle_eV": [0.68, -1.29], "k_mesh": [6, 4, 1], "largest_force_eV_per_angstrom": 0.107, "relaxation_settled": true, "thickest_mixed_layer_angstrom": 4.0, "contact_atoms": 44, "contact_atoms_over_3.6_angstrom_from_the_semiconductors": 23, "structure_from_the_learned_potential": {"lattice_angstrom": [[4.984, 0.0, 0.0], [0.0, 8.633, 0.0], [-1.973, 1.239, 39.208]], "species": ["Ni", "Ni", "Ni", "Ga", "Ni", "Ni", "Ni", "Ni", "Ni", "Sc", "Sc", "Sc", "O", "O", "O", "O", "O", "O", "Sc", "Ga", "Ga", "Ga", "Ga", "O", "O", "O", "O", "O", "O", "Ga", "Ga", "Ga", "Ga", "O", "O", "O", "O", "O", "O", "Ga", "Ga", "Ga", "Ga", "O", "O", "O", "O", "O", "O", "Ga", "Ga", "Ga", "Ga", "O", "O", "O", "O", "O", "O", "Ga", "Ga", "Ga", "Ga", "O", "O", "O", "O", "O", "O", "Ga", "Ga", "Ga", "Ga", "O", "O", "O", "O", "O", "O", "Ga", "Ga", "Ga", "Ga", "O", "O", "O", "O", "O", "O", "Ga", "Ga", "Ga", "Ga", "O", "O", "O", "O", "O", "O", "Ga", "Ga", "Ga", "Ga", "O", "O", "O", "O", "O", "O", "Ga", "Ga", "Ga", "Ga", "O", "O", "O", "O", "O", "O", "Ga", "Sc", "Sc", "Ga", "Ni", "Ni", "Ni", "Ni", "Sc", "Sc", "Ni", "Ni", "Ni", "Ni", "Ni", "Ni", "Sc", "Sc", "Ni", "Ni", "Ni", "Ni", "Ni", "Ni", "Ni", "Ni", "Ni", "Ni", "Sc", "Sc", "Ni", "Ni", "Ni", "Ni"], "cartesian_positions_angstrom": [[4.067, 2.97, -15.264], [1.525, 2.918, -15.205], [1.456, 7.382, -15.041], [2.79, 5.062, -14.928], [0.211, 0.857, -14.896], [4.001, 7.352, -14.869], [0.302, 5.238, -14.714], [2.699, 0.834, -14.448], [2.834, 3.018, -13.276], [0.339, 3.118, -12.961], [2.432, 6.98, -12.851], [4.922, 0.096, -12.44], [0.556, 4.31, -11.272], [3.47, 2.632, -11.437], [3.2, 8.463, -11.389], [0.92, 7.22, -11.41], [0.804, 1.622, -11.364], [3.303, 5.979, -11.268], [2.497, 4.245, -10.837], [2.457, 1.304, -10.505], [4.99, 5.906, -10.427], [2.516, 7.24, -9.906], [4.947, 2.803, -9.933], [4.037, 4.365, -9.163], [1.742, 2.87, -9.2], [1.56, 5.717, -9.15], [3.981, 1.4, -9.06], [1.726, 0.131, -9.061], [4.238, 7.063, -9.0], [4.996, 0.016, -8.153], [2.455, 4.305, -8.014], [-0.048, 5.797, -7.552], [2.526, 1.409, -7.588], [3.218, 5.627, -6.768], [0.768, 1.347, -6.848], [0.901, 4.324, -6.84], [3.227, 2.987, -6.778], [0.782, 7.329, -6.807], [3.486, 8.611, -6.785], [-0.003, 2.868, -5.916], [2.482, 7.205, -5.892], [4.974, -0.005, -5.299], [2.504, 4.314, -5.224], [1.735, 8.518, -4.547], [4.219, 1.57, -4.549], [1.51, 2.867, -4.546], [4.248, 4.19, -4.534], [1.718, 5.885, -4.54], [4.004, 7.177, -4.539], [2.492, 1.439, -3.657], [0.0, 5.755, -3.657], [0.0, 2.878, -3.064], [2.492, 7.194, -3.064], [0.757, 4.445, -2.24], [3.249, 2.75, -2.24], [0.979, 1.439, -2.24], [3.249, 0.128, -2.24], [0.757, 7.066, -2.24], [3.471, 5.755, -2.24], [2.492, 4.316, -1.417], [0.0, 0.0, -1.417], [2.492, 1.439, -0.823], [0.0, 5.755, -0.823], [4.228, 1.311, 0.0], [1.736, 3.006, 0.0], [4.005, 4.316, 0.0], [1.736, 5.627, 0.0], [4.228, 7.322, 0.0], [1.513, 8.633, 0.0], [0.0, 2.878, 0.823], [2.492, 7.194, 0.823], [2.492, 4.316, 1.417], [4.984, 8.633, 1.417], [3.249, 5.884, 2.24], [0.757, 4.188, 2.24], [3.471, 2.878, 2.24], [0.757, 1.567, 2.24], [3.249, 8.505, 2.24], [0.979, 7.194, 2.24], [0.0, 5.755, 3.064], [2.492, 1.439, 3.064], [0.0, 2.878, 3.657], [2.492, 7.194, 3.657], [1.728, 2.747, 4.503], [4.232, 4.442, 4.511], [1.514, 5.763, 4.51], [4.225, 7.069, 4.514], [1.739, 0.119, 4.518], [4.006, 1.441, 4.511], [2.49, 4.316, 5.289], [4.984, 8.636, 5.302], [-0.002, 5.762, 5.892], [2.491, 1.431, 5.889], [3.234, 2.998, 6.738], [3.254, 5.636, 6.753], [0.764, 1.309, 6.754], [0.989, 4.331, 6.76], [3.473, 8.634, 6.782], [0.749, 7.31, 6.793], [4.975, 2.888, 7.499], [2.497, 7.188, 7.555], [2.501, 4.325, 8.129], [0.002, 8.624, 8.146], [4.226, 4.215, 8.936], [4.249, 1.575, 8.973], [1.728, 8.533, 9.011], [1.53, 2.889, 9.025], [1.79, 5.888, 9.052], [3.996, 7.186, 9.081], [2.537, 1.461, 9.748], [0.065, 5.769, 9.779], [0.01, 2.884, 10.312], [2.453, 7.271, 10.414], [0.388, 4.54, 11.219], [0.646, 7.178, 11.234], [3.168, 0.213, 11.246], [3.247, 2.832, 11.252], [0.777, 1.514, 11.394], [2.941, 6.117, 11.867], [4.812, 8.642, 12.279], [3.77, 4.429, 12.426], [2.376, 1.606, 12.597], [1.244, 6.244, 12.867], [0.689, 8.016, 14.466], [0.755, 4.8, 14.599], [3.499, 0.682, 14.609], [3.133, 3.379, 14.674], [3.293, 6.4, 15.139], [0.686, 2.096, 15.296], [0.776, 6.391, 16.478], [2.057, 8.499, 16.459], [4.461, 4.253, 16.556], [3.255, 2.017, 16.627], [1.99, 4.226, 16.576], [4.543, 8.497, 16.594], [0.76, 2.042, 18.629], [3.29, 6.354, 18.524], [3.228, 0.503, 18.461], [0.768, 4.968, 18.439], [3.253, 3.501, 18.459], [0.849, 7.829, 18.44], [2.019, 8.518, 20.396], [4.516, 4.211, 20.33], [3.273, 2.011, 20.285], [0.772, 6.401, 20.318], [2.018, 4.211, 20.346], [4.516, 8.518, 20.393], [0.779, 2.023, 22.162], [3.276, 6.334, 21.962], [3.195, 0.702, 22.292], [0.762, 5.035, 22.187], [3.307, 3.334, 22.183], [0.818, 7.775, 22.325]]}, "structure_relaxed_in_r2scan": {"lattice_angstrom": [[4.984, 0.0, 0.0], [0.0, 8.633, 0.0], [-2.048, 1.315, 39.193]], "species": ["Ni", "Ni", "Ni", "Ga", "Ni", "Ni", "Ni", "Ni", "Ni", "Sc", "Sc", "Sc", "O", "O", "O", "O", "O", "O", "Sc", "Ga", "Ga", "Ga", "Ga", "O", "O", "O", "O", "O", "O", "Ga", "Ga", "Ga", "Ga", "O", "O", "O", "O", "O", "O", "Ga", "Ga", "Ga", "Ga", "O", "O", "O", "O", "O", "O", "Ga", "Ga", "Ga", "Ga", "O", "O", "O", "O", "O", "O", "Ga", "Ga", "Ga", "Ga", "O", "O", "O", "O", "O", "O", "Ga", "Ga", "Ga", "Ga", "O", "O", "O", "O", "O", "O", "Ga", "Ga", "Ga", "Ga", "O", "O", "O", "O", "O", "O", "Ga", "Ga", "Ga", "Ga", "O", "O", "O", "O", "O", "O", "Ga", "Ga", "Ga", "Ga", "O", "O", "O", "O", "O", "O", "Ga", "Ga", "Ga", "Ga", "O", "O", "O", "O", "O", "O", "Ga", "Sc", "Sc", "Ga", "Ni", "Ni", "Ni", "Ni", "Sc", "Sc", "Ni", "Ni", "Ni", "Ni", "Ni", "Ni", "Sc", "Sc", "Ni", "Ni", "Ni", "Ni", "Ni", "Ni", "Ni", "Ni", "Ni", "Ni", "Sc", "Sc", "Ni", "Ni", "Ni", "Ni"], "cartesian_positions_angstrom": [[4.109, 2.829, -15.238], [1.619, 2.834, -15.2], [1.563, 7.298, -15.107], [2.875, 4.969, -14.866], [0.348, 0.765, -14.886], [4.097, 7.279, -14.83], [0.376, 5.194, -14.761], [2.823, 0.75, -14.449], [2.888, 2.912, -13.217], [0.372, 3.276, -13.023], [2.397, 6.987, -12.896], [4.877, 0.192, -12.438], [0.523, 4.354, -11.245], [3.476, 2.635, -11.345], [3.201, 8.481, -11.332], [0.916, 7.288, -11.377], [0.814, 1.686, -11.348], [3.263, 5.998, -11.249], [2.472, 4.254, -10.852], [2.434, 1.314, -10.487], [4.964, 5.966, -10.461], [2.481, 7.261, -9.931], [4.93, 2.824, -9.941], [4.036, 4.392, -9.114], [1.715, 2.888, -9.152], [1.525, 5.744, -9.116], [3.977, 1.425, -9.008], [1.715, 0.152, -9.027], [4.214, 7.081, -8.993], [4.98, 0.022, -8.162], [2.442, 4.32, -8.021], [-0.052, 5.787, -7.605], [2.516, 1.424, -7.592], [3.225, 5.629, -6.745], [0.767, 1.338, -6.799], [0.908, 4.341, -6.796], [3.209, 2.999, -6.737], [0.756, 7.325, -6.78], [3.473, 8.628, -6.751], [-0.01, 2.874, -5.922], [2.474, 7.205, -5.908], [4.973, -0.004, -5.315], [2.497, 4.318, -5.246], [1.729, 8.51, -4.511], [4.224, 1.571, -4.513], [1.504, 2.877, -4.506], [4.236, 4.188, -4.499], [1.725, 5.887, -4.502], [3.999, 7.186, -4.504], [2.492, 1.439, -3.657], [0.0, 5.755, -3.657], [0.0, 2.878, -3.064], [2.492, 7.194, -3.064], [0.757, 4.445, -2.24], [3.249, 2.75, -2.24], [0.979, 1.439, -2.24], [3.249, 0.128, -2.24], [0.757, 7.066, -2.24], [3.471, 5.755, -2.24], [2.492, 4.316, -1.417], [0.0, 0.0, -1.417], [2.492, 1.439, -0.823], [0.0, 5.755, -0.823], [4.228, 1.311, 0.0], [1.736, 3.006, 0.0], [4.005, 4.316, 0.0], [1.736, 5.627, 0.0], [4.228, 7.322, 0.0], [1.513, 8.633, 0.0], [0.0, 2.878, 0.823], [2.492, 7.194, 0.823], [2.492, 4.316, 1.417], [4.984, 8.633, 1.417], [3.249, 5.884, 2.24], [0.757, 4.188, 2.24], [3.471, 2.878, 2.24], [0.757, 1.567, 2.24], [3.249, 8.505, 2.24], [0.979, 7.194, 2.24], [0.0, 5.755, 3.064], [2.492, 1.439, 3.064], [0.0, 2.878, 3.657], [2.492, 7.194, 3.657], [1.732, 2.749, 4.47], [4.223, 4.447, 4.474], [1.508, 5.758, 4.475], [4.228, 7.072, 4.479], [1.732, 0.124, 4.485], [4.001, 1.434, 4.478], [2.485, 4.317, 5.303], [4.98, 8.635, 5.322], [-0.013, 5.761, 5.902], [2.483, 1.43, 5.904], [3.235, 3.006, 6.696], [3.23, 5.643, 6.707], [0.744, 1.313, 6.718], [0.976, 4.323, 6.715], [3.466, 8.624, 6.741], [0.74, 7.319, 6.748], [4.965, 2.889, 7.521], [2.48, 7.19, 7.564], [2.485, 4.323, 8.143], [-0.019, 8.628, 8.178], [4.213, 4.222, 8.9], [4.194, 1.58, 8.936], [1.731, 8.529, 8.962], [1.508, 2.883, 8.964], [1.757, 5.888, 8.99], [3.99, 7.166, 9.033], [2.481, 1.47, 9.83], [0.063, 5.763, 9.828], [-0.017, 2.864, 10.308], [2.46, 7.269, 10.398], [0.387, 4.487, 11.186], [0.669, 7.144, 11.196], [3.201, 0.189, 11.212], [3.266, 2.787, 11.254], [0.867, 1.464, 11.231], [2.984, 6.062, 11.756], [4.828, 8.628, 12.282], [3.788, 4.403, 12.453], [2.355, 1.552, 12.649], [1.345, 6.308, 12.892], [0.816, 8.126, 14.41], [0.872, 4.829, 14.582], [3.503, 0.578, 14.553], [3.057, 3.399, 14.64], [3.336, 6.418, 15.162], [0.654, 2.141, 15.285], [0.809, 6.403, 16.478], [2.08, 8.514, 16.454], [4.47, 4.268, 16.507], [3.265, 2.025, 16.577], [2.009, 4.234, 16.603], [4.574, 8.517, 16.57], [0.801, 2.064, 18.623], [3.281, 6.36, 18.516], [3.262, 0.523, 18.44], [0.73, 4.973, 18.422], [3.33, 3.482, 18.44], [0.851, 7.86, 18.42], [2.041, 8.514, 20.361], [4.535, 4.212, 20.342], [3.292, 2.015, 20.289], [0.79, 6.404, 20.292], [2.039, 4.208, 20.312], [4.54, 8.53, 20.399], [0.764, 2.03, 22.145], [3.318, 6.315, 21.94], [3.152, 0.705, 22.275], [0.817, 5.06, 22.181], [3.298, 3.345, 22.176], [0.896, 7.755, 22.304]]}}], "notes_on_the_results": {"notes": ["in cell 1 one or more of the contact's atoms have at least four O neighbours, as in their oxide, which the mixed layer's thickness can miss; the barrier is that of this reacted interface", "at electron barriers under 0.27 eV the Fermi level is inside r²SCAN's own conduction band, whose electrons may hold the barrier up", "in its cell the two crystals have mixed, so the interface isn't abrupt: the barrier there is that of the mixed layer found, and not of the contact's own crystal and face, and the interface energy includes the heat of that reaction, as far as this thin cell and short search let it go", "the search could add or remove atoms at the chemical potentials given, as if from a reservoir, and the interface energy includes what that gained; had the two crystals been their only source, with pure elements left over, the same cells would give −0.33 J/m², or less if those elements reacted in turn"]}, "run_times": ["structure search with the learned potential PET-MAD (153 atoms): 824 s on 16 vCPUs (AMD EPYC).", "r²SCAN relaxation in our DFT code (153 atoms): 1,399 s on 16 vCPUs (Intel Xeon).", "r²SCAN single point in our DFT code (153 atoms): 4,215 s on 60 vCPUs (Intel Xeon)."]}